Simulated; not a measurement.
{"formula": "MgHg3Se4", "space_group": "P-43m", "property": "point defect", "of": {"defect": "interstitial Hg"}, "method": {"name": "HSE06 supercell at one k-point, with the atoms held where r²SCAN+rVV10 left them after a search in PBEsol, and corrected for its size", "program": "VASP 6.6.1, with our DFT code for the band gap and the permittivities, and pydefect 0.10.1 for the correction"}, "notes": ["A shallow level's depth isn't the hybrid's own, since the model takes its mass and permittivity from the study in r²SCAN.", "The remaining notes are on the crystal's structure and ground state.", "The ground state's two gaps alone don't show whether spin–orbit coupling has inverted the bands."], "caution": "Some of these results are doubtful; see the notes after them.", "values": {"host_band_gap_eV": 0.77, "stable_charges": [2, 1, 0], "further_charges_may_be_stable": true, "transition_levels": [{"charges": "+2/+1", "above_valence_band_eV": 0.75, "below_conduction_band_eV": 0.01, "kind": "shallow donor"}, {"charges": "+1/0", "above_valence_band_eV": 0.77, "below_conduction_band_eV": 0.0, "kind": "shallow donor"}]}, "structure": {"cell": {"a": 6.089}, "sites": [["Mg", "1a", 0, 0, 0], ["Hg", "3c", 0, 0.5, 0.5], ["Se", "4e", 0.2437, 0.2437, 0.2437]], "relaxed_in": "r²SCAN+rVV10", "starting_structure": "a calculated one, made by putting other elements into a structure from the Materials Project or the Crystallography Open Database and relaxing it with the learned potential PET-OMat"}, "ground_state": {"method": "r²SCAN+rVV10", "program": "our DFT code", "energy_above_hull_meV_per_atom": 37, "magnetic_order": "none"}, "notes_on_the_results": {"notes": ["Charges from +2 to 0 were calculated, in a supercell of 48 atoms whose images lie 10.5 Å apart. There, at one mean-value k-point, away from Γ, VASP relaxed seven defect structures with PBEsol, and then, with r²SCAN+rVV10, the best at each charge that the defect held. A relaxation stops, often at its first step in the second functional, once it is predicted to gain under 4 meV more in the first or 8 meV in the second, and that gain is counted. One that runs out of steps may have up to 50 meV left. The size correction (after Kumagai and Oba) uses a static permittivity of 18.2, from our DFT code's perturbation theory with r²SCAN. That functional gives this crystal a direct gap of only 0.33 eV, so the permittivity is a rough one, from a coarse k-mesh that avoids the points of high symmetry.", "VASP then ran HSE06 on two of the defect's structures and on the perfect cell, with the atoms held. Those are the states that were stable in r²SCAN or might become so, and the hybrid hasn't tested any other charge. The valence-band top is the perfect cell's highest level, moved by r²SCAN's step from its k-point to the true top, and the gap of 0.8 eV is HSE06's by our DFT code. These values leave out spin–orbit coupling, which narrows the ground state's gap by 0.10 eV.", "As the Fermi level rises through the gap, the defect's charge goes from +2 to +1, then 0. (+2/+1) is shallow: no deeper state of its electron was found, and a hydrogen-like model with a calculated band mass of 0.072 free-electron masses binds it by roughly 0.012 eV. (+1/0) is shallow: no deeper state of its electron was found, and a hydrogen-like model with a calculated band mass of 0.072 free-electron masses binds it by under 0.01 eV. No negative state was found to be stable in the gap.", "Counting from the valence-band top, the study from r²SCAN+rVV10's energies, in the same gap, has (+2/+1) shallow, about 0.012 eV from the conduction-band bottom by a hydrogen-like model; (+1/0) shallow, under 0.01 eV from the conduction-band bottom by a hydrogen-like model.", "At a charge of +2, it has 4 Se at 2.71 Å, 2 Mg at 3.14 Å and 4 Hg at 3.19 to 3.27 Å.", "No run was made at a negative charge, since the search stops where PBEsol shows no level of the defect's own for more electrons, so such a state isn't ruled out.", "Only its likeliest places were calculated, so a lower one may have been missed. With so narrow a gap in r²SCAN the bands are far from parabolic, so the band mass is rough, and so is a shallow level's depth. Only the nearest neighbours are listed, so longer bonds may be left out.", "Another form of this crystal is 1 meV per atom lower, so this one may be unstable to a distortion that this supercell can't hold.", "The remaining notes are on the crystal's structure and ground state.", "In r²SCAN+rVV10, a gap as narrow as this crystal's is often half the real one, or less."], "on_the_method": {"known_error": "This sort of defect wasn't checked systematically, but donors' levels deeper than 0.1 eV were 0.3 eV from measured ones on average, and anion vacancies' 0.5 eV."}}, "run_times": {"this_property": ["Our DFT code, r²SCAN single point, 2 runs (8 atoms): 5 s (54 k-points) and 7 s (256 k-points) on 4 vCPUs (AMD EPYC).", "Our DFT code, r²SCAN single point with band energies, 3 runs (8 atoms, 5×5×5 k-mesh): from 6 s (bands at 2 k-points) to 10 s (bands at 36 k-points) on 4 vCPUs (AMD EPYC), summing to 25 s.", "Our DFT code, HSE06 single point with band energies (8 atoms, 5×5×5 k-mesh, bands at 1 k-point): 47 s on 16 vCPUs (AMD EPYC).", "Our DFT code, r²SCAN single point with band energies (8 atoms, 5×5×5 k-mesh, bands at 4 k-points): 7 s on 4 vCPUs (AMD EPYC).", "Our DFT code, r²SCAN DFPT permittivity and Born charges with their ground state (8 atoms, 32 k-points): 3.6 min on 4 vCPUs (AMD EPYC).", "Our DFT code, r²SCAN DFPT Γ-point phonons with their ground state (8 atoms, 32 k-points): 11 min on 4 vCPUs (AMD EPYC).", "pydefect, finite-size charge corrections, 9 runs: 2 to 3 s each on 4 vCPUs, summing to 25 s.", "Its runs, timed or not, include those on the perfect crystal, and the semilocal search for the defect's structures."]}}